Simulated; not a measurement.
{"formula": "Cs2AgNbSe4", "space_group": "Fddd", "property": "dielectric response", "method": {"name": "r²SCAN perturbation theory for the field, and r²SCAN+rVV10 finite displacements for the vibrations, at 0 K", "program": "dft", "known_error": "In our tests against measurements, in r²SCAN, electronic permittivities under 5, in transition metals' compounds, were typically 10% off (4 crystals), and static ones under 20 were 4% off (85, mostly measured at room temperature)."}, "notes": ["The indices and the reflectance, at normal incidence, hold well below the gap and above the vibrations, and the polarisability is by Clausius and Mossotti's relation. A single permittivity is a mean over directions, and the single index and the reflectance follow from the mean electronic permittivity. The principal indices are listed lowest first, and the birefringence is their spread.", "Tensors have x along a and y in the plane of a and b, and a Born tensor is that of the atom at its site's listed position, with a row for each direction of the field.", "The listed frequencies are harmonic, at Γ and transverse, with each degenerate set given once. Stability away from Γ wasn't calculated.", "The remaining notes are on the crystal's structure and ground state.", "r²SCAN+rVV10 puts Cu's and Ag's filled d levels too high, so such a compound's gap is typically 0.6 to 1.1 eV too narrow, and can close."], "caution": "Some of these results are doubtful; see the notes after them.", "values": {"static_permittivity": 6.66, "electronic_permittivity": 4.39, "ionic_permittivity": 2.27, "refractive_index": 2.09, "principal_refractive_indices": [1.979, 2.032, 2.262], "birefringence": 0.283, "reflectance_below_the_gap": 0.125, "electronic_polarisability_Å3_per_formula_unit": 34.9, "static_permittivity_tensor": [[7.39, 0, 0], [0, 6.72, 0], [0, 0, 5.87]], "electronic_permittivity_tensor": [[5.12, 0, 0], [0, 4.13, 0], [0, 0, 3.92]], "born_charges_e": [{"site": "Cs", "mean": 1.33, "tensor": [[1.2, 0, 0], [0.07, 1.42, 0], [0, 0, 1.36]]}, {"site": "Ag", "mean": 0.4, "tensor": [[0.35, 0, 0], [0, 0.42, 0], [0, 0, 0.43]]}, {"site": "Nb", "mean": 2.14, "tensor": [[3.21, 0, 0], [0, 1.87, 0], [0, 0, 1.35]]}, {"site": "Se", "mean": -1.3, "tensor": [[-1.49, 0.85, -0.71], [0.4, -1.28, 0.7], [-0.26, 0.59, -1.12]]}], "infrared_active_frequencies_cm-1": [38, 40, 49, 55, 66, 69, 70, 71, 104, 105, 118, 138, 140, 172, 309, 312, 315], "permittivity_that_each_adds": [0.23, 0.15, 0.09, 0.13, 0.02, 0.22, 0.49, 0.52, 0.0, 0.0, 0.08, 0.02, 0.02, 0.02, 0.16, 0.08, 0.05], "other_optical_frequencies_cm-1": [17, 20, 28, 39, 42, 57, 57, 63, 63, 65, 67, 73, 73, 100, 102, 105, 110, 120, 139, 140, 153, 154, 172, 244, 245, 311, 315, 320], "highest_polar_longitudinal_frequency_cm-1": 323}, "structure": {"origin_choice": 2, "cell": {"a": 6.097, "b": 14.423, "c": 25.071}, "sites": [["Cs", "16g", 0.125, 0.125, 0.4442], ["Ag", "8a", 0.125, 0.125, 0.125], ["Nb", "8b", 0.125, 0.125, 0.625], ["Se", "32h", 0.0965, 0.2761, 0.9316]], "relaxed_in": "r²SCAN+rVV10", "starting_structure": "a measured one from the Crystallography Open Database"}, "ground_state": {"method": "r²SCAN+rVV10", "program": "dft", "energy_above_hull_meV_per_atom": 0, "magnetic_order": "none"}, "notes_on_the_results": {"notes": ["Of the 2.27 that the ions add to the mean permittivity, 0.52 comes from the vibration at 71 cm⁻¹ (kinetic energy 66% Cs and 26% Se), 0.49 from that at 70 cm⁻¹ (51% Cs, 37% Se and 11% Nb) and 0.23 from that at 38 cm⁻¹ (69% Cs, 16% Ag and 15% Se). The polar vibrations' mean frequency, weighted by what each adds and taken over inverse squares, is 62 cm⁻¹.", "The lowest optical vibration's kinetic energy is 49% Cs and 36% Se, and the highest one's 57% Nb and 42% Se.", "The lowest frequency is too near zero to tell whether the crystal would distort, since for such a vibration a real one under 20 cm⁻¹ can't be told from an imaginary one.", "The structure's symmetry forbids piezoelectricity."]}, "run_times": {"this_property": ["r²SCAN+rVV10 finite-difference Γ-point phonons with their ground state (16 atoms, 45 k-points): 2.3 min on 16 vCPUs (AMD EPYC).", "r²SCAN DFPT permittivity and Born charges with their ground state (16 atoms, 45 k-points, further k-points of its own for the field's response): 23 s on 16 vCPUs (AMD EPYC).", "Together these used 42 vCPU-minutes."]}}